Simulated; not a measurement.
{"material": "amorphous BTmO₃ on GaN", "family": "amorphous insulators on GaN and silicon carbide", "design": {"channel": "GaN", "host": "B", "guest": "Tm", "share": 0.5, "nitrogen": 0}, "what": "one periodic stack of amorphous BTmO₃ and GaN(0001), with two interfaces", "formula": "Ga120Tm24B24H18N120O81", "method": "Quenched from the melt with the learned potential PET-MAD, and partly relaxed in r²SCAN (our DFT code) with the channel's inner planes held. The barriers use this stack's line-up, HSE06 edges for the channel, and dielectric-dependent PBE0 edges for the vibrating glass. The channel is two mirrored halves, whose backs are capped with hydrogen and face each other across a gap.", "check_against_measurements": {"summary": "Barriers for holes were compared with 18 photoemission values from three groups, mostly of simple oxides on GaN. A change of insulator within one group's values was 0.63 eV off, against 1.03 eV for predicting no change, but among the metal oxides alone it was hardly better than predicting no change. Barriers for electrons failed the same check (1.6 eV off, no better than no change), and oxynitrides, the interface's own dipole and the other properties are unchecked.", "properties": {"barrier for holes": {"bar": "missed, with an error in a change of 0.63 eV, where 0.5 was allowed and predicting no change gives 1.03", "least_change_taken_as_resolved": "0.65 eV"}}, "failed": {"barrier for electrons": "an error in a change of 1.63 eV, against a bar of 0.50 and 1.60 for predicting no change"}}, "known_limit": "Against 12 measured cases on GaN and SiC, ten of this method's conduction edges were within about 0.8 eV, as often high as low. MgO's was about 3 eV too low, and that of an oxide of Al and Ti 1.5 eV too high. So a change in the barrier for electrons between insulators was no better than predicting none. Where our DFT code holds a lanthanide's 4f shell in the core, it uses pslibrary's PAW files with an added f projector. That projector was set by agreement with VASP, so a repeat in VASP isn't wholly independent.", "caveats": ["The learned potential treated Tm as Lu. DFT has Tm with its 4f shell in the core, so the edges leave out any 4f levels.", "By our own rule, a cell is partly crystallised if its cations' strongest Bragg peak is over half a perfect crystal's. Glassy ones have 0.15 to 0.4 of it, and some lie between.", "The hybrid's gaps of these glasses can miss those of real films by about 2 eV either way. Silica's is 9.9 eV against a measured 8.9 (Afanas'ev and Stesmans, 2000), and MgO's barriers on GaN are 2.3 eV for holes and 0.1 for electrons, against a measured 1.2 and 2.8 (Supardan and colleagues, 2019)."], "quench_ps": 13.8, "partly_crystallised": false, "strongest_bragg_peak_of_the_cations": 0.204, "barriers_ev": {"electrons": 3.142, "holes": 1.157}, "r2scan_gap_at_one_k_point_ev": 1.77, "largest_force_left_ev_angstrom": 0.072, "structure_from_learned_potential": {"lattice_angstrom": [[9.567, 5.524, 0.0], [-9.567, 5.524, 0.0], [0.0, 0.0, 45.379]], "sites_fractional": [["Ga", 0.9998, 0.499, 0.6182], ["Ga", 0.172, 0.8354, 0.6177], ["Ga", 0.0026, 0.0023, 0.6169], ["Ga", 0.1721, 0.3343, 0.6154], ["Ga", 0.3337, 0.6656, 0.6177], ["Ga", 0.3334, 0.169, 0.6143], ["Ga", 0.4969, 0.4993, 0.618], ["Ga", 0.6554, 0.8269, 0.6184], ["Ga", 0.4969, 0.9987, 0.615], ["Ga", 0.6579, 0.3272, 0.62], ["Ga", 0.8386, 0.6739, 0.6224], ["Ga", 0.8364, 0.1757, 0.6196], ["N", 0.1661, 0.6655, 0.6045], ["N", 0.3323, 0.0011, 0.6025], ["N", 0.1662, 0.166, 0.6019], ["N", 0.3348, 0.5029, 0.6025], ["N", 0.4971, 0.8322, 0.6028], ["N", 0.5013, 0.3364, 0.6032], ["N", 0.6687, 0.6664, 0.6058], ["N", 0.8276, 0.9998, 0.6068], ["N", 0.667, 0.1668, 0.6046], ["N", 0.8288, 0.499, 0.6074], ["N", 0.0038, 0.8343, 0.6045], ["N", 0.0032, 0.3342, 0.6039], ["Ga", 0.1668, 0.6663, 0.5611], ["Ga", 0.3325, 0.9995, 0.5599], ["Ga", 0.1663, 0.1664, 0.5597], ["Ga", 0.334, 0.5007, 0.5603], ["Ga", 0.4997, 0.8326, 0.5603], ["Ga", 0.5011, 0.3345, 0.5605], ["Ga", 0.6676, 0.6664, 0.5619], ["Ga", 0.832, 0.0001, 0.5619], ["Ga", 0.6674, 0.1674, 0.5612], ["Ga", 0.8322, 0.5003, 0.5625], ["Ga", 0.0003, 0.8328, 0.5613], ["Ga", 0.0002, 0.3334, 0.5608], ["N", 0.0, 0.5, 0.547], ["N", 0.1667, 0.8333, 0.547], ["N", 0.0, 0.0, 0.547], ["N", 0.1667, 0.3333, 0.547], ["N", 0.3333, 0.6667, 0.547], ["N", 0.3333, 0.1667, 0.547], ["N", 0.5, 0.5, 0.547], ["N", 0.6667, 0.8333, 0.547], ["N", 0.5, 0.0, 0.547], ["N", 0.6667, 0.3333, 0.547], ["N", 0.8333, 0.6667, 0.547], ["N", 0.8333, 0.1667, 0.547], ["Ga", 0.0, 0.5, 0.5038], ["Ga", 0.1667, 0.8333, 0.5038], ["Ga", 0.0, 0.0, 0.5038], ["Ga", 0.1667, 0.3333, 0.5038], ["Ga", 0.3333, 0.6667, 0.5038], ["Ga", 0.3333, 0.1667, 0.5038], ["Ga", 0.5, 0.5, 0.5038], ["Ga", 0.6667, 0.8333, 0.5038], ["Ga", 0.5, 0.0, 0.5038], ["Ga", 0.6667, 0.3333, 0.5038], ["Ga", 0.8333, 0.6667, 0.5038], ["Ga", 0.8333, 0.1667, 0.5038], ["N", 0.1667, 0.6667, 0.4897], ["N", 0.3333, 1.0, 0.4897], ["N", 0.1667, 0.1667, 0.4897], ["N", 0.3333, 0.5, 0.4897], ["N", 0.5, 0.8333, 0.4897], ["N", 0.5, 0.3333, 0.4897], ["N", 0.6667, 0.6667, 0.4897], ["N", 0.8333, 1.0, 0.4897], ["N", 0.6667, 0.1667, 0.4897], ["N", 0.8333, 0.5, 0.4897], ["N", 0.0, 0.8333, 0.4897], ["N", 1.0, 0.3333, 0.4897], ["Ga", 0.1667, 0.6667, 0.4466], ["Ga", 0.3333, 1.0, 0.4466], ["Ga", 0.1667, 0.1667, 0.4466], ["Ga", 0.3333, 0.5, 0.4466], ["Ga", 0.5, 0.8333, 0.4466], ["Ga", 0.5, 0.3333, 0.4466], ["Ga", 0.6667, 0.6667, 0.4466], ["Ga", 0.8333, 1.0, 0.4466], ["Ga", 0.6667, 0.1667, 0.4466], ["Ga", 0.8333, 0.5, 0.4466], ["Ga", 0.0, 0.8333, 0.4466], ["Ga", 1.0, 0.3333, 0.4466], ["N", 0.0, 0.5, 0.4325], ["N", 0.1667, 0.8333, 0.4325], ["N", 0.0, 0.0, 0.4325], ["N", 0.1667, 0.3333, 0.4325], ["N", 0.3333, 0.6667, 0.4325], ["N", 0.3333, 0.1667, 0.4325], ["N", 0.5, 0.5, 0.4325], ["N", 0.6667, 0.8333, 0.4325], ["N", 0.5, 0.0, 0.4325], ["N", 0.6667, 0.3333, 0.4325], ["N", 0.8333, 0.6667, 0.4325], ["N", 0.8333, 0.1667, 0.4325], ["Ga", 0.0, 0.5, 0.3894], ["Ga", 0.1667, 0.8333, 0.3894], ["Ga", 0.0, 0.0, 0.3894], ["Ga", 0.1667, 0.3333, 0.3894], ["Ga", 0.3333, 0.6667, 0.3894], ["Ga", 0.3333, 0.1667, 0.3894], ["Ga", 0.5, 0.5, 0.3894], ["Ga", 0.6667, 0.8333, 0.3894], ["Ga", 0.5, 0.0, 0.3894], ["Ga", 0.6667, 0.3333, 0.3894], ["Ga", 0.8333, 0.6667, 0.3894], ["Ga", 0.8333, 0.1667, 0.3894], ["N", 0.1667, 0.6667, 0.3753], ["N", 0.3333, 1.0, 0.3753], ["N", 0.1667, 0.1667, 0.3753], ["N", 0.3333, 0.5, 0.3753], ["N", 0.5, 0.8333, 0.3753], ["N", 0.5, 0.3333, 0.3753], ["N", 0.6667, 0.6667, 0.3753], ["N", 0.8333, 1.0, 0.3753], ["N", 0.6667, 0.1667, 0.3753], ["N", 0.8333, 0.5, 0.3753], ["N", 0.0, 0.8333, 0.3753], ["N", 1.0, 0.3333, 0.3753], ["H", 0.3333, 1.0, 0.3528], ["H", 0.1667, 0.1667, 0.3528], ["H", 0.3333, 0.5, 0.3528], ["H", 0.5, 0.8333, 0.3528], ["H", 0.6667, 0.6667, 0.3528], ["H", 0.6667, 0.1667, 0.3528], ["H", 0.8333, 0.5, 0.3528], ["H", 0.0, 0.8333, 0.3528], ["H", 1.0, 0.3333, 0.3528], ["Ga", 0.003, 0.5029, 0.9961], ["Ga", 0.1627, 0.8342, 0.9989], ["Ga", 0.0038, 0.002, 0.0007], ["Ga", 0.1617, 0.3349, 0.0009], ["Ga", 0.3325, 0.6702, 0.9988], ["Ga", 0.3366, 0.1761, 0.0001], ["Ga", 0.4985, 0.5, 0.0021], ["Ga", 0.6692, 0.8359, 0.0069], ["Ga", 0.4951, 0.9975, 0.9985], ["Ga", 0.6663, 0.3264, 0.9997], ["Ga", 0.8367, 0.6701, 0.9991], ["Ga", 0.8322, 0.1709, 0.0002], ["N", 0.1687, 0.6714, 0.0134], ["N", 0.3315, 0.004, 0.0124], ["N", 0.1679, 0.1694, 0.0143], ["N", 0.3327, 0.5039, 0.0137], ["N", 0.5007, 0.8342, 0.0139], ["N", 0.5051, 0.3363, 0.0149], ["N", 0.6678, 0.6678, 0.014], ["N", 0.8364, 0.0038, 0.0135], ["N", 0.6607, 0.1593, 0.015], ["N", 0.8322, 0.4997, 0.0117], ["N", 0.9983, 0.8343, 0.0157], ["N", 0.9956, 0.3356, 0.0147], ["Ga", 0.1661, 0.6669, 0.0564], ["Ga", 0.3327, 0.0003, 0.0563], ["Ga", 0.1673, 0.1672, 0.0573], ["Ga", 0.3327, 0.5007, 0.0571], ["Ga", 0.4981, 0.8335, 0.0578], ["Ga", 0.5011, 0.3329, 0.0576], ["Ga", 0.6676, 0.6654, 0.058], ["Ga", 0.8358, 0.0026, 0.0578], ["Ga", 0.6656, 0.1655, 0.0574], ["Ga", 0.834, 0.4998, 0.0559], ["Ga", 0.0002, 0.8333, 0.0576], ["Ga", 0.9994, 0.3345, 0.0571], ["N", 0.0, 0.5, 0.0713], ["N", 0.1667, 0.8333, 0.0713], ["N", 0.0, 0.0, 0.0713], ["N", 0.1667, 0.3333, 0.0713], ["N", 0.3333, 0.6667, 0.0713], ["N", 0.3333, 0.1667, 0.0713], ["N", 0.5, 0.5, 0.0713], ["N", 0.6667, 0.8333, 0.0713], ["N", 0.5, 0.0, 0.0713], ["N", 0.6667, 0.3333, 0.0713], ["N", 0.8333, 0.6667, 0.0713], ["N", 0.8333, 0.1667, 0.0713], ["Ga", 0.0, 0.5, 0.1145], ["Ga", 0.1667, 0.8333, 0.1145], ["Ga", 0.0, 0.0, 0.1145], ["Ga", 0.1667, 0.3333, 0.1145], ["Ga", 0.3333, 0.6667, 0.1145], ["Ga", 0.3333, 0.1667, 0.1145], ["Ga", 0.5, 0.5, 0.1145], ["Ga", 0.6667, 0.8333, 0.1145], ["Ga", 0.5, 0.0, 0.1145], ["Ga", 0.6667, 0.3333, 0.1145], ["Ga", 0.8333, 0.6667, 0.1145], ["Ga", 0.8333, 0.1667, 0.1145], ["N", 0.1667, 0.6667, 0.1286], ["N", 0.3333, 1.0, 0.1286], ["N", 0.1667, 0.1667, 0.1286], ["N", 0.3333, 0.5, 0.1286], ["N", 0.5, 0.8333, 0.1286], ["N", 0.5, 0.3333, 0.1286], ["N", 0.6667, 0.6667, 0.1286], ["N", 0.8333, 1.0, 0.1286], ["N", 0.6667, 0.1667, 0.1286], ["N", 0.8333, 0.5, 0.1286], ["N", 0.0, 0.8333, 0.1286], ["N", 1.0, 0.3333, 0.1286], ["Ga", 0.1667, 0.6667, 0.1717], ["Ga", 0.3333, 1.0, 0.1717], ["Ga", 0.1667, 0.1667, 0.1717], ["Ga", 0.3333, 0.5, 0.1717], ["Ga", 0.5, 0.8333, 0.1717], ["Ga", 0.5, 0.3333, 0.1717], ["Ga", 0.6667, 0.6667, 0.1717], ["Ga", 0.8333, 1.0, 0.1717], ["Ga", 0.6667, 0.1667, 0.1717], ["Ga", 0.8333, 0.5, 0.1717], ["Ga", 0.0, 0.8333, 0.1717], ["Ga", 1.0, 0.3333, 0.1717], ["N", 0.0, 0.5, 0.1858], ["N", 0.1667, 0.8333, 0.1858], ["N", 0.0, 0.0, 0.1858], ["N", 0.1667, 0.3333, 0.1858], ["N", 0.3333, 0.6667, 0.1858], ["N", 0.3333, 0.1667, 0.1858], ["N", 0.5, 0.5, 0.1858], ["N", 0.6667, 0.8333, 0.1858], ["N", 0.5, 0.0, 0.1858], ["N", 0.6667, 0.3333, 0.1858], ["N", 0.8333, 0.6667, 0.1858], ["N", 0.8333, 0.1667, 0.1858], ["Ga", 0.0, 0.5, 0.2289], ["Ga", 0.1667, 0.8333, 0.2289], ["Ga", 0.0, 0.0, 0.2289], ["Ga", 0.1667, 0.3333, 0.2289], ["Ga", 0.3333, 0.6667, 0.2289], ["Ga", 0.3333, 0.1667, 0.2289], ["Ga", 0.5, 0.5, 0.2289], ["Ga", 0.6667, 0.8333, 0.2289], ["Ga", 0.5, 0.0, 0.2289], ["Ga", 0.6667, 0.3333, 0.2289], ["Ga", 0.8333, 0.6667, 0.2289], ["Ga", 0.8333, 0.1667, 0.2289], ["N", 0.1667, 0.6667, 0.243], ["N", 0.3333, 1.0, 0.243], ["N", 0.1667, 0.1667, 0.243], ["N", 0.3333, 0.5, 0.243], ["N", 0.5, 0.8333, 0.243], ["N", 0.5, 0.3333, 0.243], ["N", 0.6667, 0.6667, 0.243], ["N", 0.8333, 1.0, 0.243], ["N", 0.6667, 0.1667, 0.243], ["N", 0.8333, 0.5, 0.243], ["N", 0.0, 0.8333, 0.243], ["N", 1.0, 0.3333, 0.243], ["H", 0.3333, 1.0, 0.2655], ["H", 0.1667, 0.1667, 0.2655], ["H", 0.3333, 0.5, 0.2655], ["H", 0.5, 0.8333, 0.2655], ["H", 0.6667, 0.6667, 0.2655], ["H", 0.6667, 0.1667, 0.2655], ["H", 0.8333, 0.5, 0.2655], ["H", 0.0, 0.8333, 0.2655], ["H", 1.0, 0.3333, 0.2655], ["Tm", 0.8318, 0.8976, 0.6822], ["O", 0.9953, 0.0741, 0.7133], ["Tm", 0.4684, 0.1498, 0.9212], ["O", 0.3596, 0.3197, 0.7915], ["Tm", 0.3294, 0.0023, 0.7363], ["O", 0.4419, 0.1665, 0.6999], ["O", 0.8336, 0.9817, 0.7612], ["O", 0.7635, 0.9655, 0.8119], ["O", 0.7106, 0.8508, 0.8569], ["O", 0.2935, 0.9317, 0.886], ["O", 0.0622, 0.8536, 0.8981], ["O", 0.3603, 0.6673, 0.658], ["B", 0.4302, 0.8284, 0.9437], ["O", 0.0297, 0.0407, 0.8436], ["O", 0.3103, 0.3764, 0.6999], ["Tm", 0.4203, 0.7222, 0.8674], ["Tm", 0.52, 0.5536, 0.7983], ["B", 0.7119, 0.1937, 0.9475], ["O", 0.2112, 0.8287, 0.6587], ["B", 0.4625, 0.3644, 0.9477], ["O", 0.1192, 0.9116, 0.713], ["O", 0.3705, 0.8929, 0.7004], ["O", 0.4787, 0.8373, 0.9159], ["O", 0.7934, 0.6369, 0.8874], ["O", 0.2408, 0.0645, 0.8268], ["B", 0.9958, 0.845, 0.9576], ["O", 0.0148, 0.3535, 0.6982], ["B", 0.344, 0.2162, 0.7724], ["O", 0.3064, 0.3639, 0.8646], ["O", 0.6478, 0.262, 0.9605], ["O", 0.6287, 0.6579, 0.7579], ["O", 0.4232, 0.6365, 0.8244], ["B", 0.5895, 0.3242, 0.8657], ["B", 0.3606, 0.4396, 0.8896], ["O", 0.0308, 0.5151, 0.9575], ["O", 0.4966, 0.1922, 0.8722], ["B", 0.1031, 0.9779, 0.8345], ["O", 0.8483, 0.2368, 0.6594], ["O", 0.6664, 0.1494, 0.9193], ["O", 0.88, 0.733, 0.7635], ["B", 0.4822, 0.7164, 0.6738], ["O", 0.0402, 0.8345, 0.8338], ["O", 0.8464, 0.5126, 0.7053], ["O", 0.7254, 0.0032, 0.7052], ["B", 0.1983, 0.9599, 0.8995], ["O", 0.5274, 0.3674, 0.9221], ["O", 0.0405, 0.3151, 0.9043], ["Tm", 0.2929, 0.6907, 0.7965], ["O", 0.6835, 0.4749, 0.7948], ["O", 0.8599, 0.7284, 0.9594], ["O", 0.0105, 0.4912, 0.659], ["B", 0.8056, 0.5365, 0.8728], ["O", 0.4667, 0.6929, 0.7037], ["B", 0.6528, 0.388, 0.8182], ["O", 0.5568, 0.9682, 0.8601], ["O", 0.1444, 0.325, 0.9619], ["Tm", 0.6866, 0.983, 0.8996], ["O", 0.2088, 0.3293, 0.655], ["Tm", 0.6046, 0.8327, 0.7371], ["Tm", 0.2074, 0.2514, 0.8289], ["B", 0.9575, 0.36, 0.6721], ["O", 0.4539, 0.9515, 0.9581], ["O", 0.4678, 0.9736, 0.6553], ["O", 0.7934, 0.7863, 0.722], ["O", 0.8506, 0.1802, 0.8697], ["Tm", 0.8971, 0.658, 0.8072], ["Tm", 0.6399, 0.6136, 0.9204], ["O", 0.7993, 0.1563, 0.9604], ["B", 0.8025, 0.0331, 0.7851], ["O", 0.7002, 0.2961, 0.8185], ["O", 0.2784, 0.7774, 0.8381], ["O", 0.113, 0.8339, 0.96], ["O", 0.8926, 0.4537, 0.7534], ["B", 0.3362, 0.4055, 0.6702], ["O", 0.2434, 0.0857, 0.912], ["B", 0.7628, 0.7131, 0.7485], ["Tm", 0.1183, 0.7171, 0.8709], ["Tm", 0.3924, 0.0037, 0.8418], ["O", 0.4645, 0.4779, 0.6581], ["O", 0.3014, 0.5321, 0.7662], ["O", 0.2152, 0.1086, 0.7618], ["Tm", 0.9029, 0.1865, 0.7317], ["O", 0.4569, 0.2103, 0.7618], ["O", 0.3014, 0.3928, 0.9165], ["B", 0.4619, 0.2089, 0.6712], ["O", 0.5477, 0.0268, 0.7467], ["B", 0.1807, 0.4041, 0.7749], ["O", 0.1141, 0.6211, 0.7324], ["O", 0.1045, 0.3319, 0.7505], ["B", 0.3444, 0.8917, 0.6714], ["O", 0.5939, 0.264, 0.6592], ["O", 0.3574, 0.6972, 0.9576], ["O", 0.9061, 0.5686, 0.8516], ["B", 0.9479, 0.2001, 0.8906], ["O", 0.7355, 0.731, 0.8155], ["O", 0.0132, 0.0284, 0.6567], ["Tm", 0.1723, 0.4993, 0.9307], ["O", 0.5033, 0.8286, 0.777], ["O", 0.6169, 0.7943, 0.6602], ["B", 0.8308, 0.4194, 0.725], ["B", 0.0284, 0.5728, 0.7567], ["O", 0.5344, 0.0444, 0.8007], ["O", 0.1424, 0.3713, 0.8031], ["B", 0.4766, 0.9441, 0.7758], ["Tm", 0.7213, 0.1214, 0.8334], ["O", 0.369, 0.2335, 0.9598], ["Tm", 0.23, 0.5064, 0.7189], ["O", 0.9378, 0.0746, 0.9008], ["O", 0.5142, 0.4935, 0.9615], ["O", 0.3413, 0.1706, 0.6553], ["Tm", 0.1291, 0.1866, 0.9294], ["O", 0.2186, 0.6215, 0.89], ["O", 0.7143, 0.3976, 0.8797], ["O", 0.0117, 0.981, 0.9594], ["O", 0.7474, 0.2726, 0.7235], ["O", 0.3261, 0.8872, 0.7742], ["Tm", 0.1741, 0.1455, 0.6869], ["Tm", 0.6073, 0.1006, 0.6934], ["Tm", 0.0213, 0.7013, 0.6906], ["Tm", 0.655, 0.2323, 0.771], ["O", 0.5709, 0.3922, 0.8406], ["O", 0.0619, 0.6242, 0.7847], ["O", 0.7326, 0.825, 0.9147], ["Tm", 0.0118, 0.9514, 0.7473], ["B", 0.7335, 0.8406, 0.8281], ["O", 0.4774, 0.575, 0.8887], ["Tm", 0.8893, 0.8713, 0.8816], ["O", 0.8806, 0.7288, 0.6615], ["O", 0.81, 0.1596, 0.7829]]}, "structure_after_r2scan": {"lattice_angstrom": [[9.567, 5.524, 0.0], [-9.567, 5.524, 0.0], [0.0, 0.0, 45.379]], "sites_fractional": [["Ga", 0.0003, 0.4982, 0.6187], ["Ga", 0.1722, 0.834, 0.618], ["Ga", 0.0045, 0.0015, 0.6174], ["Ga", 0.1729, 0.3334, 0.6159], ["Ga", 0.3338, 0.6641, 0.6179], ["Ga", 0.3336, 0.1674, 0.6142], ["Ga", 0.4976, 0.4979, 0.6182], ["Ga", 0.6553, 0.8254, 0.6185], ["Ga", 0.4972, 0.9971, 0.6153], ["Ga", 0.6578, 0.3251, 0.6209], ["Ga", 0.8389, 0.6725, 0.6226], ["Ga", 0.8376, 0.175, 0.6198], ["N", 0.1664, 0.6643, 0.6044], ["N", 0.3328, 0.9997, 0.6024], ["N", 0.1668, 0.1656, 0.6019], ["N", 0.3355, 0.5018, 0.6025], ["N", 0.4973, 0.831, 0.6027], ["N", 0.5022, 0.3351, 0.6033], ["N", 0.6691, 0.6655, 0.6057], ["N", 0.8286, 0.9987, 0.607], ["N", 0.6674, 0.1658, 0.6047], ["N", 0.8288, 0.4971, 0.6075], ["N", 0.0045, 0.8334, 0.6044], ["N", 0.0043, 0.334, 0.604], ["Ga", 0.1668, 0.6662, 0.5613], ["Ga", 0.3326, 0.9993, 0.5601], ["Ga", 0.1663, 0.1665, 0.5599], ["Ga", 0.3339, 0.5006, 0.5605], ["Ga", 0.4997, 0.8325, 0.5604], ["Ga", 0.5015, 0.3346, 0.5608], ["Ga", 0.6677, 0.6663, 0.5621], ["Ga", 0.8321, 0.0, 0.5623], ["Ga", 0.6674, 0.1674, 0.5615], ["Ga", 0.8319, 0.4999, 0.5628], ["Ga", 0.0005, 0.8328, 0.5616], ["Ga", 0.0006, 0.3336, 0.5611], ["N", 0.0, 0.5, 0.547], ["N", 0.1667, 0.8333, 0.547], ["N", 0.0, 0.0, 0.547], ["N", 0.1667, 0.3333, 0.547], ["N", 0.3333, 0.6667, 0.547], ["N", 0.3333, 0.1667, 0.547], ["N", 0.5, 0.5, 0.547], ["N", 0.6667, 0.8333, 0.547], ["N", 0.5, 0.0, 0.547], ["N", 0.6667, 0.3333, 0.547], ["N", 0.8333, 0.6667, 0.547], ["N", 0.8333, 0.1667, 0.547], ["Ga", 0.0, 0.5, 0.5038], ["Ga", 0.1667, 0.8333, 0.5038], ["Ga", 0.0, 0.0, 0.5038], ["Ga", 0.1667, 0.3333, 0.5038], ["Ga", 0.3333, 0.6667, 0.5038], ["Ga", 0.3333, 0.1667, 0.5038], ["Ga", 0.5, 0.5, 0.5038], ["Ga", 0.6667, 0.8333, 0.5038], ["Ga", 0.5, 0.0, 0.5038], ["Ga", 0.6667, 0.3333, 0.5038], ["Ga", 0.8333, 0.6667, 0.5038], ["Ga", 0.8333, 0.1667, 0.5038], ["N", 0.1667, 0.6667, 0.4897], ["N", 0.3333, 1.0, 0.4897], ["N", 0.1667, 0.1667, 0.4897], ["N", 0.3333, 0.5, 0.4897], ["N", 0.5, 0.8333, 0.4897], ["N", 0.5, 0.3333, 0.4897], ["N", 0.6667, 0.6667, 0.4897], ["N", 0.8333, 1.0, 0.4897], ["N", 0.6667, 0.1667, 0.4897], ["N", 0.8333, 0.5, 0.4897], ["N", 0.0, 0.8333, 0.4897], ["N", 1.0, 0.3333, 0.4897], ["Ga", 0.1667, 0.6667, 0.4466], ["Ga", 0.3333, 1.0, 0.4466], ["Ga", 0.1667, 0.1667, 0.4466], ["Ga", 0.3333, 0.5, 0.4466], ["Ga", 0.5, 0.8333, 0.4466], ["Ga", 0.5, 0.3333, 0.4466], ["Ga", 0.6667, 0.6667, 0.4466], ["Ga", 0.8333, 1.0, 0.4466], ["Ga", 0.6667, 0.1667, 0.4466], ["Ga", 0.8333, 0.5, 0.4466], ["Ga", 0.0, 0.8333, 0.4466], ["Ga", 1.0, 0.3333, 0.4466], ["N", 0.0, 0.5, 0.4325], ["N", 0.1667, 0.8333, 0.4325], ["N", 0.0, 0.0, 0.4325], ["N", 0.1667, 0.3333, 0.4325], ["N", 0.3333, 0.6667, 0.4325], ["N", 0.3333, 0.1667, 0.4325], ["N", 0.5, 0.5, 0.4325], ["N", 0.6667, 0.8333, 0.4325], ["N", 0.5, 0.0, 0.4325], ["N", 0.6667, 0.3333, 0.4325], ["N", 0.8333, 0.6667, 0.4325], ["N", 0.8333, 0.1667, 0.4325], ["Ga", 0.0, 0.5, 0.3894], ["Ga", 0.1667, 0.8333, 0.3894], ["Ga", 0.0, 0.0, 0.3894], ["Ga", 0.1667, 0.3333, 0.3894], ["Ga", 0.3333, 0.6667, 0.3894], ["Ga", 0.3333, 0.1667, 0.3894], ["Ga", 0.5, 0.5, 0.3894], ["Ga", 0.6667, 0.8333, 0.3894], ["Ga", 0.5, 0.0, 0.3894], ["Ga", 0.6667, 0.3333, 0.3894], ["Ga", 0.8333, 0.6667, 0.3894], ["Ga", 0.8333, 0.1667, 0.3894], ["N", 0.1667, 0.6667, 0.3753], ["N", 0.3333, 1.0, 0.3753], ["N", 0.1667, 0.1667, 0.3753], ["N", 0.3333, 0.5, 0.3753], ["N", 0.5, 0.8333, 0.3753], ["N", 0.5, 0.3333, 0.3753], ["N", 0.6667, 0.6667, 0.3753], ["N", 0.8333, 1.0, 0.3753], ["N", 0.6667, 0.1667, 0.3753], ["N", 0.8333, 0.5, 0.3753], ["N", 0.0, 0.8333, 0.3753], ["N", 1.0, 0.3333, 0.3753], ["H", 0.3333, 1.0, 0.3528], ["H", 0.1667, 0.1667, 0.3528], ["H", 0.3333, 0.5, 0.3528], ["H", 0.5, 0.8333, 0.3528], ["H", 0.6667, 0.6667, 0.3528], ["H", 0.6667, 0.1667, 0.3528], ["H", 0.8333, 0.5, 0.3528], ["H", 0.0, 0.8333, 0.3528], ["H", 1.0, 0.3333, 0.3528], ["Ga", 0.0025, 0.5016, 0.9963], ["Ga", 0.1627, 0.8333, 0.999], ["Ga", 0.0034, 0.0008, 0.0006], ["Ga", 0.1607, 0.3332, 0.0009], ["Ga", 0.332, 0.6689, 0.9988], ["Ga", 0.3363, 0.1753, 0.9998], ["Ga", 0.498, 0.4986, 0.0018], ["Ga", 0.669, 0.8357, 0.007], ["Ga", 0.4948, 0.9966, 0.9985], ["Ga", 0.6661, 0.3248, 0.9995], ["Ga", 0.8361, 0.6689, 0.9991], ["Ga", 0.8322, 0.1703, 0.0003], ["N", 0.1687, 0.6708, 0.0136], ["N", 0.3316, 0.0036, 0.0125], ["N", 0.1678, 0.1679, 0.0144], ["N", 0.3325, 0.5027, 0.0137], ["N", 0.5003, 0.8335, 0.0141], ["N", 0.5049, 0.3352, 0.0149], ["N", 0.6673, 0.667, 0.0139], ["N", 0.8367, 0.0032, 0.0138], ["N", 0.6606, 0.1583, 0.0153], ["N", 0.8316, 0.4987, 0.0119], ["N", 0.9979, 0.8333, 0.0158], ["N", 0.9954, 0.3347, 0.015], ["Ga", 0.1661, 0.6669, 0.0563], ["Ga", 0.3326, 0.0004, 0.0561], ["Ga", 0.1673, 0.167, 0.0572], ["Ga", 0.3326, 0.5006, 0.0569], ["Ga", 0.498, 0.8335, 0.0576], ["Ga", 0.501, 0.3327, 0.0574], ["Ga", 0.6675, 0.6652, 0.0578], ["Ga", 0.836, 0.0028, 0.0577], ["Ga", 0.6655, 0.1654, 0.0573], ["Ga", 0.8338, 0.4995, 0.0558], ["Ga", 0.0002, 0.8332, 0.0576], ["Ga", 0.9993, 0.3344, 0.057], ["N", 0.0, 0.5, 0.0713], ["N", 0.1667, 0.8333, 0.0713], ["N", 0.0, 0.0, 0.0713], ["N", 0.1667, 0.3333, 0.0713], ["N", 0.3333, 0.6667, 0.0713], ["N", 0.3333, 0.1667, 0.0713], ["N", 0.5, 0.5, 0.0713], ["N", 0.6667, 0.8333, 0.0713], ["N", 0.5, 0.0, 0.0713], ["N", 0.6667, 0.3333, 0.0713], ["N", 0.8333, 0.6667, 0.0713], ["N", 0.8333, 0.1667, 0.0713], ["Ga", 0.0, 0.5, 0.1145], ["Ga", 0.1667, 0.8333, 0.1145], ["Ga", 0.0, 0.0, 0.1145], ["Ga", 0.1667, 0.3333, 0.1145], ["Ga", 0.3333, 0.6667, 0.1145], ["Ga", 0.3333, 0.1667, 0.1145], ["Ga", 0.5, 0.5, 0.1145], ["Ga", 0.6667, 0.8333, 0.1145], ["Ga", 0.5, 0.0, 0.1145], ["Ga", 0.6667, 0.3333, 0.1145], ["Ga", 0.8333, 0.6667, 0.1145], ["Ga", 0.8333, 0.1667, 0.1145], ["N", 0.1667, 0.6667, 0.1286], ["N", 0.3333, 1.0, 0.1286], ["N", 0.1667, 0.1667, 0.1286], ["N", 0.3333, 0.5, 0.1286], ["N", 0.5, 0.8333, 0.1286], ["N", 0.5, 0.3333, 0.1286], ["N", 0.6667, 0.6667, 0.1286], ["N", 0.8333, 1.0, 0.1286], ["N", 0.6667, 0.1667, 0.1286], ["N", 0.8333, 0.5, 0.1286], ["N", 0.0, 0.8333, 0.1286], ["N", 1.0, 0.3333, 0.1286], ["Ga", 0.1667, 0.6667, 0.1717], ["Ga", 0.3333, 1.0, 0.1717], ["Ga", 0.1667, 0.1667, 0.1717], ["Ga", 0.3333, 0.5, 0.1717], ["Ga", 0.5, 0.8333, 0.1717], ["Ga", 0.5, 0.3333, 0.1717], ["Ga", 0.6667, 0.6667, 0.1717], ["Ga", 0.8333, 1.0, 0.1717], ["Ga", 0.6667, 0.1667, 0.1717], ["Ga", 0.8333, 0.5, 0.1717], ["Ga", 0.0, 0.8333, 0.1717], ["Ga", 1.0, 0.3333, 0.1717], ["N", 0.0, 0.5, 0.1858], ["N", 0.1667, 0.8333, 0.1858], ["N", 0.0, 0.0, 0.1858], ["N", 0.1667, 0.3333, 0.1858], ["N", 0.3333, 0.6667, 0.1858], ["N", 0.3333, 0.1667, 0.1858], ["N", 0.5, 0.5, 0.1858], ["N", 0.6667, 0.8333, 0.1858], ["N", 0.5, 0.0, 0.1858], ["N", 0.6667, 0.3333, 0.1858], ["N", 0.8333, 0.6667, 0.1858], ["N", 0.8333, 0.1667, 0.1858], ["Ga", 0.0, 0.5, 0.2289], ["Ga", 0.1667, 0.8333, 0.2289], ["Ga", 0.0, 0.0, 0.2289], ["Ga", 0.1667, 0.3333, 0.2289], ["Ga", 0.3333, 0.6667, 0.2289], ["Ga", 0.3333, 0.1667, 0.2289], ["Ga", 0.5, 0.5, 0.2289], ["Ga", 0.6667, 0.8333, 0.2289], ["Ga", 0.5, 0.0, 0.2289], ["Ga", 0.6667, 0.3333, 0.2289], ["Ga", 0.8333, 0.6667, 0.2289], ["Ga", 0.8333, 0.1667, 0.2289], ["N", 0.1667, 0.6667, 0.243], ["N", 0.3333, 1.0, 0.243], ["N", 0.1667, 0.1667, 0.243], ["N", 0.3333, 0.5, 0.243], ["N", 0.5, 0.8333, 0.243], ["N", 0.5, 0.3333, 0.243], ["N", 0.6667, 0.6667, 0.243], ["N", 0.8333, 1.0, 0.243], ["N", 0.6667, 0.1667, 0.243], ["N", 0.8333, 0.5, 0.243], ["N", 0.0, 0.8333, 0.243], ["N", 1.0, 0.3333, 0.243], ["H", 0.3333, 1.0, 0.2655], ["H", 0.1667, 0.1667, 0.2655], ["H", 0.3333, 0.5, 0.2655], ["H", 0.5, 0.8333, 0.2655], ["H", 0.6667, 0.6667, 0.2655], ["H", 0.6667, 0.1667, 0.2655], ["H", 0.8333, 0.5, 0.2655], ["H", 0.0, 0.8333, 0.2655], ["H", 1.0, 0.3333, 0.2655], ["Tm", 0.8334, 0.8951, 0.6821], ["O", 0.9942, 0.0683, 0.7131], ["Tm", 0.4668, 0.1439, 0.9204], ["O", 0.3576, 0.3123, 0.7915], ["Tm", 0.3269, 0.9957, 0.7369], ["O", 0.4336, 0.1605, 0.6998], ["O", 0.8295, 0.9742, 0.7602], ["O", 0.7673, 0.9608, 0.8113], ["O", 0.7111, 0.8453, 0.856], ["O", 0.2936, 0.9268, 0.8857], ["O", 0.0619, 0.8471, 0.8981], ["O", 0.3598, 0.666, 0.658], ["B", 0.4299, 0.8252, 0.9439], ["O", 0.0292, 0.0353, 0.8432], ["O", 0.3127, 0.3727, 0.6999], ["Tm", 0.4226, 0.7161, 0.867], ["Tm", 0.5188, 0.5463, 0.7975], ["B", 0.7109, 0.1899, 0.9476], ["O", 0.2105, 0.8261, 0.6587], ["B", 0.4608, 0.3607, 0.9473], ["O", 0.1179, 0.9052, 0.7132], ["O", 0.3682, 0.8885, 0.7003], ["O", 0.4811, 0.8346, 0.9165], ["O", 0.7965, 0.6334, 0.8869], ["O", 0.2403, 0.0579, 0.8268], ["B", 0.9953, 0.8424, 0.9575], ["O", 0.0165, 0.352, 0.6983], ["B", 0.3415, 0.2092, 0.7724], ["O", 0.3057, 0.3557, 0.866], ["O", 0.6463, 0.2578, 0.9608], ["O", 0.6278, 0.6507, 0.7571], ["O", 0.4227, 0.6296, 0.8241], ["B", 0.5884, 0.3198, 0.8653], ["B", 0.3622, 0.4353, 0.8903], ["O", 0.0292, 0.5107, 0.958], ["O", 0.4948, 0.1875, 0.8719], ["B", 0.1021, 0.9716, 0.8339], ["O", 0.8516, 0.2368, 0.6592], ["O", 0.6662, 0.1448, 0.9196], ["O", 0.8777, 0.723, 0.7626], ["B", 0.482, 0.7127, 0.6735], ["O", 0.0369, 0.8281, 0.8336], ["O", 0.8439, 0.5089, 0.7059], ["O", 0.7248, 0.9991, 0.7047], ["B", 0.1976, 0.9536, 0.8993], ["O", 0.5255, 0.3621, 0.9219], ["O", 0.0396, 0.3103, 0.9046], ["Tm", 0.2927, 0.6841, 0.7964], ["O", 0.6815, 0.4656, 0.7941], ["O", 0.8593, 0.7254, 0.9595], ["O", 0.0105, 0.4919, 0.6596], ["B", 0.8052, 0.5311, 0.8722], ["O", 0.4669, 0.6882, 0.7033], ["B", 0.6507, 0.3803, 0.8179], ["O", 0.5581, 0.964, 0.8602], ["O", 0.1406, 0.3192, 0.9622], ["Tm", 0.6886, 0.9791, 0.8994], ["O", 0.2093, 0.3277, 0.6553], ["Tm", 0.6059, 0.8282, 0.7369], ["Tm", 0.2082, 0.2467, 0.8294], ["B", 0.9596, 0.3592, 0.6722], ["O", 0.4518, 0.9478, 0.9584], ["O", 0.4674, 0.9705, 0.6554], ["O", 0.7929, 0.7805, 0.7213], ["O", 0.8504, 0.1757, 0.87], ["Tm", 0.8942, 0.6498, 0.8067], ["Tm", 0.645, 0.6097, 0.9203], ["O", 0.7973, 0.1516, 0.9608], ["B", 0.8018, 0.0272, 0.7843], ["O", 0.6974, 0.2879, 0.8187], ["O", 0.2807, 0.7716, 0.8383], ["O", 0.1128, 0.8321, 0.9604], ["O", 0.8927, 0.445, 0.7532], ["B", 0.337, 0.4028, 0.6702], ["O", 0.2416, 0.079, 0.912], ["B", 0.7613, 0.7045, 0.7474], ["Tm", 0.1186, 0.7108, 0.8704], ["Tm", 0.3935, 0.9984, 0.8414], ["O", 0.4651, 0.4776, 0.658], ["O", 0.3018, 0.5246, 0.7663], ["O", 0.2122, 0.1023, 0.7616], ["Tm", 0.9025, 0.1829, 0.7315], ["O", 0.4537, 0.2018, 0.762], ["O", 0.3026, 0.3922, 0.9175], ["B", 0.4596, 0.2048, 0.6713], ["O", 0.5464, 0.0218, 0.7462], ["B", 0.1804, 0.3965, 0.7748], ["O", 0.1131, 0.6149, 0.7323], ["O", 0.1051, 0.3252, 0.7502], ["B", 0.3438, 0.8878, 0.6712], ["O", 0.5929, 0.2605, 0.6599], ["O", 0.3556, 0.6937, 0.9579], ["O", 0.9046, 0.5615, 0.8509], ["B", 0.9484, 0.1952, 0.8905], ["O", 0.7346, 0.7237, 0.8148], ["O", 0.0186, 0.0257, 0.6569], ["Tm", 0.1707, 0.4945, 0.9305], ["O", 0.5037, 0.823, 0.7767], ["O", 0.617, 0.7918, 0.66], ["B", 0.829, 0.4137, 0.7249], ["B", 0.0271, 0.5654, 0.7567], ["O", 0.5364, 0.0388, 0.8003], ["O", 0.1418, 0.3639, 0.8029], ["B", 0.4771, 0.9386, 0.7757], ["Tm", 0.7232, 0.115, 0.833], ["O", 0.3659, 0.2302, 0.9596], ["Tm", 0.2318, 0.502, 0.7191], ["O", 0.94, 0.07, 0.9004], ["O", 0.5159, 0.49, 0.9616], ["O", 0.3412, 0.1688, 0.6548], ["Tm", 0.1301, 0.1823, 0.9293], ["O", 0.2213, 0.6181, 0.8901], ["O", 0.7122, 0.3932, 0.8796], ["O", 0.0109, 0.9784, 0.9596], ["O", 0.7454, 0.2674, 0.7231], ["O", 0.3263, 0.8809, 0.7745], ["Tm", 0.1788, 0.1419, 0.6881], ["Tm", 0.602, 0.0931, 0.6946], ["Tm", 0.0215, 0.695, 0.6909], ["Tm", 0.6546, 0.2282, 0.771], ["O", 0.5706, 0.3879, 0.8402], ["O", 0.0606, 0.6165, 0.7846], ["O", 0.7355, 0.8209, 0.9137], ["Tm", 0.0079, 0.9434, 0.7472], ["B", 0.7336, 0.8343, 0.8272], ["O", 0.4799, 0.5691, 0.8888], ["Tm", 0.892, 0.8673, 0.8803], ["O", 0.8812, 0.7255, 0.6614], ["O", 0.8102, 0.1543, 0.7821]]}, "definitions": "The barrier for holes is the channel's valence edge less the insulator's, and that for electrons is the insulator's conduction edge less the channel's. By our own rule, the glass's valence edge passes over one filled level for every 20 anions, which in oxides usually puts it 0.2 to 0.7 eV under the highest, and with nitrogen can put it further. Its conduction edge passes over up to as many empty levels that are spread over fewer than ten atoms.", "run_times": ["r²SCAN and HSE06 on the channel's crystal in our DFT code (4 atoms): 11 s on 16 vCPUs (Intel Xeon).", "melt, quench and vibrations of the glass with PET-MAD, 6 runs (110 atoms): 1,447 to 2,064 s each on 4 vCPUs (AMD EPYC, Intel Xeon).", "r²SCAN relaxation of the glass in our DFT code, 6 runs (110 atoms): 179 to 534 s each on 16 vCPUs (AMD EPYC).", "levels of the glass in our DFT code, once with HSE06 and twice with dielectric-dependent PBE0, 6 runs (110 atoms): 210 to 608 s each on 16 vCPUs (AMD EPYC, Intel Xeon).", "melt and quench of the insulator on the channel with PET-MAD, 10 runs (297 atoms): 772 to 1,518 s each on 16 vCPUs (AMD EPYC, Intel Xeon).", "r²SCAN relaxation of the stack in our DFT code, 10 runs (387 atoms): 386 to 984 s each on 16 vCPUs (AMD EPYC, Intel Xeon)."]}